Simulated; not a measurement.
{"formula": "MgMn(CO3)2", "space_group": "R-3", "property": "dielectric response", "method": {"name": "r²SCAN+U (U = 1.7 eV on Mn) finite displacements for the vibrations and the Born charges, by forces and Berry phases, and HSE06 perturbation theory for the electronic permittivity, at 0 K, in its magnetic order and averaged over that order's domains", "program": "dft", "known_error": "In our tests of this method on magnetic insulators in which HSE06 gave a value, most of them with a U, the electronic permittivity was typically 5% from the measured one (12 crystals, whose mean errors reached 10%), and the static one typically 7% (15, many measured at room temperature, whose mean errors reached 21%)."}, "notes": ["Perturbation theory here doesn't take r²SCAN with spin, so the electronic permittivity is HSE06's, on the same structure.", "The indices and the reflectance, at normal incidence, hold well below the gap and above the vibrations, and the polarisability is by Clausius and Mossotti's relation. A single permittivity is a mean over directions, and the single index and the reflectance follow from the mean electronic permittivity. The principal indices are listed lowest first, and the birefringence is their spread.", "Tensors have x along a and y in the plane of a and b, and a Born tensor is that of the atom at its site's listed position, with a row for each direction of the field.", "The listed frequencies are harmonic, at Γ and transverse, with each degenerate set given once. Stability away from Γ wasn't calculated.", "The remaining notes are on the crystal's structure and ground state.", "In our tests on oxides of divalent Mn or Ni, the gap in r²SCAN with a U was mostly too narrow, by up to 1.8 eV.", "r²SCAN+U can choose the wrong magnetic order, or give one to a crystal that really has none."], "values": {"static_permittivity": 7.58, "electronic_permittivity": 2.83, "ionic_permittivity": 4.75, "refractive_index": 1.68, "principal_refractive_indices": [1.552, 1.745, 1.745], "birefringence": 0.193, "reflectance_below_the_gap": 0.065, "electronic_polarisability_Å3_per_formula_unit": 8.86, "static_permittivity_tensor": [[8.15, 0, 0], [0, 8.15, 0], [0, 0, 6.43]], "electronic_permittivity_tensor": [[3.05, 0, 0], [0, 3.05, 0], [0, 0, 2.41]], "born_charges_e": [{"site": "Mg", "mean": 2.28, "tensor": [[2.32, -0.24, 0], [0.24, 2.32, 0], [0, 0, 2.2]]}, {"site": "Mn", "mean": 2.45, "tensor": [[2.53, 0.25, 0], [-0.25, 2.53, 0], [0, 0, 2.29]]}, {"site": "C", "mean": 2.29, "tensor": [[3.22, -0.21, 0], [0.21, 3.22, 0], [0, 0, 0.43]]}, {"site": "O", "mean": -1.55, "tensor": [[-1.57, 0.64, 0.24], [0.51, -2.18, 0.01], [0.15, 0.07, -0.89]]}], "infrared_active_frequencies_cm-1": [178, 179, 244, 302, 352, 366, 732, 855, 1100, 1424], "permittivity_that_each_adds": [0.95, 1.23, 0.41, 0.02, 1.27, 0.33, 0.02, 0.04, 0.0, 0.48], "other_optical_frequencies_cm-1": [202, 280, 313, 369, 725, 862, 1099, 1443], "highest_polar_longitudinal_frequency_cm-1": 1589}, "structure": {"cell": {"a": 4.71, "c": 15.28}, "sites": [["Mg", "3a", 0, 0, 0], ["Mn", "3b", 0, 0, 0.5], ["C", "6c", 0, 0, 0.2529], ["O", "18f", 0.0135, 0.2793, 0.7474]], "relaxed_in": "r²SCAN+U (U = 1.7 eV on Mn)", "starting_structure": "a calculated one from the Materials Project"}, "ground_state": {"method": "r²SCAN+U", "program": "dft", "energy_above_hull_meV_per_atom": 0, "magnetic_order": "antiferromagnetic"}, "notes_on_the_results": {"notes": ["Of the 4.75 that the ions add to the mean permittivity, 1.27 comes from the vibration at 352 cm⁻¹ (kinetic energy 64% Mg and 32% O), 1.23 from that at 179 cm⁻¹ (48% Mn and 46% O) and 0.95 from that at 178 cm⁻¹ (54% O and 40% Mn). The polar vibrations' mean frequency, weighted by what each adds and taken over inverse squares, is 231 cm⁻¹.", "The lowest optical vibration's kinetic energy is 54% O and 40% Mn, and the highest one's 75% C and 25% O.", "The structure's symmetry forbids piezoelectricity.", "For comparison, the crystal was relaxed again and calculated wholly in PBEsol, with a U of 3.9 eV on Mn. Its volume there is 0.2% larger. Its gap on the k-mesh is then 4.17 eV. That gives a mean electronic permittivity of 3.07 and a static one of 8.13, with the lowest vibration at 169 cm⁻¹. That relaxation, and any run in PBEsol with phonons or Berry phases, count in this record's times, but not in its values."]}, "run_times": {"this_property": ["r²SCAN+U finite-difference Γ-point phonons with their ground state (20 atoms, 48 k-points, spin-polarised): 2.9 min on 16 vCPUs (AMD EPYC).", "r²SCAN+U single point with Berry-phase polarisation, 31 runs (20 atoms, 60 k-points, spin-polarised): 9 to 15 s each on 16 vCPUs (AMD EPYC), summing to 6.4 min.", "HSE06 single point (20 atoms, 18 k-points, spin-polarised): 18 s on 16 vCPUs (AMD EPYC).", "HSE06 DFPT permittivity and Born charges with their ground state (20 atoms, 18 k-points, further k-points of its own for the field's response, spin-polarised): 3.7 min on 16 vCPUs (AMD EPYC).", "PBEsol+U single point (20 atoms, 48 k-points, spin-polarised): 17 s on 4 vCPUs (AMD EPYC).", "PBEsol+U single point (20 atoms, 216 k-points, spin-polarised): 18 s on 16 vCPUs (AMD EPYC).", "PBEsol+U relaxation (20 atoms, 48 k-points, spin-polarised, 6 steps): 17 s on 16 vCPUs (AMD EPYC).", "PBEsol+U single point with band energies, 3 runs (20 atoms, 216 k-points, spin-polarised): from 18 s (bands at 15 k-points) to 33 s (bands at 188 k-points) on 16 vCPUs (AMD EPYC), summing to 72 s.", "PBEsol+U DFPT Γ-point phonons, permittivity and Born charges with their ground state (20 atoms, 48 k-points, further k-points of its own for the field's response, spin-polarised): 59 s on 16 vCPUs (AMD EPYC).", "Together these used 4.3 vCPU-hours."]}}